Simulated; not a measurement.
{"material": "amorphous B₀.₆Mg₀.₄O₁.₃ on 4H-SiC", "family": "amorphous insulators on GaN and silicon carbide", "design": {"channel": "4H-SiC", "host": "B", "guest": "Mg", "share": 0.4, "nitrogen": 0}, "what": "one periodic stack of amorphous B₀.₆Mg₀.₄O₁.₃ and 4H-SiC(0001), with two interfaces", "formula": "Mg21B32C120H24O81Si120", "method": "Quenched from the melt with the learned potential PET-MAD, and partly relaxed in r²SCAN with the channel's inner planes held. The barriers use this stack's line-up, HSE06 edges for the channel, and dielectric-dependent PBE0 edges for the vibrating glass. The channel is two mirrored halves, whose backs are capped with hydrogen and face each other across a gap.", "check_against_measurements": {"summary": "Barriers for holes were compared with 18 photoemission values from three groups, mostly of simple oxides on GaN. A change of insulator within one group's values was 0.63 eV off, against 1.03 eV for predicting no change, but among the metal oxides alone it was hardly better than predicting no change. Barriers for electrons failed the same check (1.6 eV off, no better than no change), and oxynitrides, the interface's own dipole and the other properties are unchecked.", "properties": {"barrier for holes": {"bar": "missed, with an error in a change of 0.63 eV, where 0.5 was allowed and predicting no change gives 1.03", "least_change_taken_as_resolved": "0.65 eV"}}, "failed": {"barrier for electrons": "an error in a change of 1.63 eV, against a bar of 0.50 and 1.60 for predicting no change"}}, "known_limit": "Against 12 measured cases on GaN and SiC, ten of this method's conduction edges were within about 0.8 eV, as often high as low. MgO's was about 3 eV too low, and that of an oxide of Al and Ti 1.5 eV too high. So a change in the barrier for electrons between insulators was no better than predicting none.", "caveats": ["By our own rule, a cell is partly crystallised if its cations' strongest Bragg peak is over half a perfect crystal's. Glassy ones have 0.15 to 0.4 of it, and some lie between.", "The hybrid's gaps of these glasses can miss those of real films by about 2 eV either way. Silica's is 9.9 eV against a measured 8.9 (Afanas'ev and Stesmans, 2000), and MgO's barriers on GaN are 2.3 eV for holes and 0.1 for electrons, against a measured 1.2 and 2.8 (Supardan and colleagues, 2019)."], "quench_ps": 13.8, "partly_crystallised": false, "strongest_bragg_peak_of_the_cations": 0.151, "barriers_ev": {"electrons": 1.781, "holes": 3.453}, "r2scan_gap_at_one_k_point_ev": 2.961, "largest_force_left_ev_angstrom": 0.047, "structure_from_learned_potential": {"lattice_angstrom": [[9.228, 5.328, 0.0], [-9.228, 5.328, 0.0], [0.0, 0.0, 49.108]], "sites_fractional": [["Si", 0.0056, 0.4988, 0.5578], ["Si", 0.1715, 0.8347, 0.5584], ["Si", 0.0014, 0.9989, 0.5596], ["Si", 0.163, 0.3347, 0.5567], ["Si", 0.3377, 0.6681, 0.5566], ["Si", 0.3357, 0.1725, 0.5591], ["Si", 0.4992, 0.5047, 0.5566], ["Si", 0.671, 0.8403, 0.5581], ["Si", 0.5016, 0.0046, 0.5586], ["Si", 0.6691, 0.3374, 0.5587], ["Si", 0.832, 0.667, 0.5576], ["Si", 0.8358, 0.168, 0.5592], ["C", 0.1704, 0.668, 0.5454], ["C", 0.3351, 0.0042, 0.5458], ["C", 0.1666, 0.1683, 0.5463], ["C", 0.3316, 0.4997, 0.5444], ["C", 0.502, 0.8373, 0.5453], ["C", 0.5017, 0.338, 0.5454], ["C", 0.6669, 0.6699, 0.5449], ["C", 0.838, 0.0024, 0.5454], ["C", 0.6683, 0.1692, 0.5458], ["C", 0.8381, 0.5021, 0.546], ["C", 0.0023, 0.8336, 0.5459], ["C", 0.9991, 0.3331, 0.5443], ["Si", 0.1671, 0.6669, 0.5067], ["Si", 0.3337, 0.001, 0.5071], ["Si", 0.1662, 0.1665, 0.5072], ["Si", 0.3328, 0.4996, 0.5061], ["Si", 0.5005, 0.8345, 0.5068], ["Si", 0.5002, 0.3338, 0.5069], ["Si", 0.6669, 0.6675, 0.5066], ["Si", 0.8344, 0.0005, 0.5071], ["Si", 0.6669, 0.167, 0.5073], ["Si", 0.8342, 0.5, 0.5071], ["Si", 0.0003, 0.8336, 0.5071], ["Si", 0.9992, 0.3328, 0.5064], ["C", 0.1667, 0.5, 0.4941], ["C", 0.3333, 0.8333, 0.4941], ["C", 0.1667, 1.0, 0.4941], ["C", 0.3333, 0.3333, 0.4941], ["C", 0.5, 0.6667, 0.4941], ["C", 0.5, 0.1667, 0.4941], ["C", 0.6667, 0.5, 0.4941], ["C", 0.8333, 0.8333, 0.4941], ["C", 0.6667, 1.0, 0.4941], ["C", 0.8333, 0.3333, 0.4941], ["C", 0.0, 0.6667, 0.4941], ["C", 0.0, 0.1667, 0.4941], ["Si", 0.1667, 0.5, 0.4555], ["Si", 0.3333, 0.8333, 0.4555], ["Si", 0.1667, 1.0, 0.4555], ["Si", 0.3333, 0.3333, 0.4555], ["Si", 0.5, 0.6667, 0.4555], ["Si", 0.5, 0.1667, 0.4555], ["Si", 0.6667, 0.5, 0.4555], ["Si", 0.8333, 0.8333, 0.4555], ["Si", 0.6667, 1.0, 0.4555], ["Si", 0.8333, 0.3333, 0.4555], ["Si", 0.0, 0.6667, 0.4555], ["Si", 0.0, 0.1667, 0.4555], ["C", 0.1667, 0.6667, 0.4427], ["C", 0.3333, 0.0, 0.4427], ["C", 0.1667, 0.1667, 0.4427], ["C", 0.3333, 0.5, 0.4427], ["C", 0.5, 0.8333, 0.4427], ["C", 0.5, 0.3333, 0.4427], ["C", 0.6667, 0.6667, 0.4427], ["C", 0.8333, 0.0, 0.4427], ["C", 0.6667, 0.1667, 0.4427], ["C", 0.8333, 0.5, 0.4427], ["C", 0.0, 0.8333, 0.4427], ["C", 0.0, 0.3333, 0.4427], ["Si", 0.1667, 0.6667, 0.4042], ["Si", 0.3333, 0.0, 0.4042], ["Si", 0.1667, 0.1667, 0.4042], ["Si", 0.3333, 0.5, 0.4042], ["Si", 0.5, 0.8333, 0.4042], ["Si", 0.5, 0.3333, 0.4042], ["Si", 0.6667, 0.6667, 0.4042], ["Si", 0.8333, 0.0, 0.4042], ["Si", 0.6667, 0.1667, 0.4042], ["Si", 0.8333, 0.5, 0.4042], ["Si", 0.0, 0.8333, 0.4042], ["Si", 0.0, 0.3333, 0.4042], ["C", 1.0, 0.5, 0.3915], ["C", 0.1667, 0.8333, 0.3915], ["C", 0.0, 0.0, 0.3915], ["C", 0.1667, 0.3333, 0.3915], ["C", 0.3333, 0.6667, 0.3915], ["C", 0.3333, 0.1667, 0.3915], ["C", 0.5, 0.5, 0.3915], ["C", 0.6667, 0.8333, 0.3915], ["C", 0.5, 1.0, 0.3915], ["C", 0.6667, 0.3333, 0.3915], ["C", 0.8333, 0.6667, 0.3915], ["C", 0.8333, 0.1667, 0.3915], ["Si", 1.0, 0.5, 0.353], ["Si", 0.1667, 0.8333, 0.353], ["Si", 0.0, 0.0, 0.353], ["Si", 0.1667, 0.3333, 0.353], ["Si", 0.3333, 0.6667, 0.353], ["Si", 0.3333, 0.1667, 0.353], ["Si", 0.5, 0.5, 0.353], ["Si", 0.6667, 0.8333, 0.353], ["Si", 0.5, 1.0, 0.353], ["Si", 0.6667, 0.3333, 0.353], ["Si", 0.8333, 0.6667, 0.353], ["Si", 0.8333, 0.1667, 0.353], ["C", 0.1667, 0.6667, 0.3401], ["C", 0.3333, 0.0, 0.3401], ["C", 0.1667, 0.1667, 0.3401], ["C", 0.3333, 0.5, 0.3401], ["C", 0.5, 0.8333, 0.3401], ["C", 0.5, 0.3333, 0.3401], ["C", 0.6667, 0.6667, 0.3401], ["C", 0.8333, 0.0, 0.3401], ["C", 0.6667, 0.1667, 0.3401], ["C", 0.8333, 0.5, 0.3401], ["C", 0.0, 0.8333, 0.3401], ["C", 0.0, 0.3333, 0.3401], ["H", 0.1667, 0.6667, 0.3183], ["H", 0.3333, 0.0, 0.3183], ["H", 0.1667, 0.1667, 0.3183], ["H", 0.3333, 0.5, 0.3183], ["H", 0.5, 0.8333, 0.3183], ["H", 0.5, 0.3333, 0.3183], ["H", 0.6667, 0.6667, 0.3183], ["H", 0.8333, 0.0, 0.3183], ["H", 0.6667, 0.1667, 0.3183], ["H", 0.8333, 0.5, 0.3183], ["H", 0.0, 0.8333, 0.3183], ["H", 0.0, 0.3333, 0.3183], ["Si", 0.9988, 0.501, 0.9997], ["Si", 0.165, 0.8344, 0.9998], ["Si", 0.9975, 0.9992, 0.9989], ["Si", 0.1614, 0.3307, 0.0018], ["Si", 0.3286, 0.6666, 0.9996], ["Si", 0.3364, 0.1655, 0.0013], ["Si", 0.4959, 0.4986, 0.9984], ["Si", 0.6654, 0.8389, 0.9977], ["Si", 0.4986, 0.0027, 0.0005], ["Si", 0.6689, 0.338, 0.0017], ["Si", 0.828, 0.6609, 0.9997], ["Si", 0.8383, 0.1678, 0.0016], ["C", 0.1644, 0.668, 0.0128], ["C", 0.3323, 0.9991, 0.0137], ["C", 0.1679, 0.1661, 0.0124], ["C", 0.3299, 0.4992, 0.0124], ["C", 0.4969, 0.8344, 0.012], ["C", 0.4999, 0.3339, 0.013], ["C", 0.6638, 0.6678, 0.0111], ["C", 0.8335, 0.0001, 0.013], ["C", 0.6685, 0.1681, 0.0122], ["C", 0.8339, 0.5008, 0.0139], ["C", 0.9959, 0.8309, 0.0117], ["C", 0.9994, 0.3352, 0.0139], ["Si", 0.1663, 0.667, 0.0511], ["Si", 0.333, 0.9992, 0.0517], ["Si", 0.1669, 0.1664, 0.0512], ["Si", 0.333, 0.5001, 0.051], ["Si", 0.4994, 0.8334, 0.0507], ["Si", 0.4999, 0.3339, 0.0514], ["Si", 0.6662, 0.6673, 0.0503], ["Si", 0.8333, 0.9993, 0.0511], ["Si", 0.6671, 0.1667, 0.0513], ["Si", 0.8339, 0.5006, 0.0517], ["Si", 0.9987, 0.8325, 0.0507], ["Si", 0.0, 0.334, 0.0519], ["C", 0.1667, 0.5, 0.064], ["C", 0.3333, 0.8333, 0.064], ["C", 0.1667, 1.0, 0.064], ["C", 0.3333, 0.3333, 0.064], ["C", 0.5, 0.6667, 0.064], ["C", 0.5, 0.1667, 0.064], ["C", 0.6667, 0.5, 0.064], ["C", 0.8333, 0.8333, 0.064], ["C", 0.6667, 1.0, 0.064], ["C", 0.8333, 0.3333, 0.064], ["C", 0.0, 0.6667, 0.064], ["C", 0.0, 0.1667, 0.064], ["Si", 0.1667, 0.5, 0.1025], ["Si", 0.3333, 0.8333, 0.1025], ["Si", 0.1667, 1.0, 0.1025], ["Si", 0.3333, 0.3333, 0.1025], ["Si", 0.5, 0.6667, 0.1025], ["Si", 0.5, 0.1667, 0.1025], ["Si", 0.6667, 0.5, 0.1025], ["Si", 0.8333, 0.8333, 0.1025], ["Si", 0.6667, 1.0, 0.1025], ["Si", 0.8333, 0.3333, 0.1025], ["Si", 0.0, 0.6667, 0.1025], ["Si", 0.0, 0.1667, 0.1025], ["C", 0.1667, 0.6667, 0.1154], ["C", 0.3333, 0.0, 0.1154], ["C", 0.1667, 0.1667, 0.1154], ["C", 0.3333, 0.5, 0.1154], ["C", 0.5, 0.8333, 0.1154], ["C", 0.5, 0.3333, 0.1154], ["C", 0.6667, 0.6667, 0.1154], ["C", 0.8333, 0.0, 0.1154], ["C", 0.6667, 0.1667, 0.1154], ["C", 0.8333, 0.5, 0.1154], ["C", 0.0, 0.8333, 0.1154], ["C", 0.0, 0.3333, 0.1154], ["Si", 0.1667, 0.6667, 0.1538], ["Si", 0.3333, 0.0, 0.1538], ["Si", 0.1667, 0.1667, 0.1538], ["Si", 0.3333, 0.5, 0.1538], ["Si", 0.5, 0.8333, 0.1538], ["Si", 0.5, 0.3333, 0.1538], ["Si", 0.6667, 0.6667, 0.1538], ["Si", 0.8333, 0.0, 0.1538], ["Si", 0.6667, 0.1667, 0.1538], ["Si", 0.8333, 0.5, 0.1538], ["Si", 0.0, 0.8333, 0.1538], ["Si", 0.0, 0.3333, 0.1538], ["C", 1.0, 0.5, 0.1665], ["C", 0.1667, 0.8333, 0.1665], ["C", 0.0, 0.0, 0.1665], ["C", 0.1667, 0.3333, 0.1665], ["C", 0.3333, 0.6667, 0.1665], ["C", 0.3333, 0.1667, 0.1665], ["C", 0.5, 0.5, 0.1665], ["C", 0.6667, 0.8333, 0.1665], ["C", 0.5, 1.0, 0.1665], ["C", 0.6667, 0.3333, 0.1665], ["C", 0.8333, 0.6667, 0.1665], ["C", 0.8333, 0.1667, 0.1665], ["Si", 1.0, 0.5, 0.2051], ["Si", 0.1667, 0.8333, 0.2051], ["Si", 0.0, 0.0, 0.2051], ["Si", 0.1667, 0.3333, 0.2051], ["Si", 0.3333, 0.6667, 0.2051], ["Si", 0.3333, 0.1667, 0.2051], ["Si", 0.5, 0.5, 0.2051], ["Si", 0.6667, 0.8333, 0.2051], ["Si", 0.5, 1.0, 0.2051], ["Si", 0.6667, 0.3333, 0.2051], ["Si", 0.8333, 0.6667, 0.2051], ["Si", 0.8333, 0.1667, 0.2051], ["C", 0.1667, 0.6667, 0.2179], ["C", 0.3333, 0.0, 0.2179], ["C", 0.1667, 0.1667, 0.2179], ["C", 0.3333, 0.5, 0.2179], ["C", 0.5, 0.8333, 0.2179], ["C", 0.5, 0.3333, 0.2179], ["C", 0.6667, 0.6667, 0.2179], ["C", 0.8333, 0.0, 0.2179], ["C", 0.6667, 0.1667, 0.2179], ["C", 0.8333, 0.5, 0.2179], ["C", 0.0, 0.8333, 0.2179], ["C", 0.0, 0.3333, 0.2179], ["H", 0.1667, 0.6667, 0.2397], ["H", 0.3333, 0.0, 0.2397], ["H", 0.1667, 0.1667, 0.2397], ["H", 0.3333, 0.5, 0.2397], ["H", 0.5, 0.8333, 0.2397], ["H", 0.5, 0.3333, 0.2397], ["H", 0.6667, 0.6667, 0.2397], ["H", 0.8333, 0.0, 0.2397], ["H", 0.6667, 0.1667, 0.2397], ["H", 0.8333, 0.5, 0.2397], ["H", 0.0, 0.8333, 0.2397], ["H", 0.0, 0.3333, 0.2397], ["Mg", 0.6058, 0.9389, 0.6821], ["O", 0.3166, 0.4007, 0.9086], ["B", 0.1126, 0.0177, 0.8946], ["O", 0.6785, 0.184, 0.6383], ["Mg", 0.0724, 0.8214, 0.7], ["B", 0.1032, 0.0629, 0.6685], ["O", 0.1002, 0.4263, 0.6325], ["O", 0.8415, 0.1689, 0.5917], ["O", 0.4177, 0.9205, 0.6861], ["Mg", 0.6161, 0.2631, 0.9066], ["Mg", 0.6793, 0.7777, 0.6246], ["O", 0.8588, 0.7116, 0.8883], ["O", 0.2483, 0.271, 0.8671], ["Mg", 0.6758, 0.032, 0.6125], ["O", 0.8863, 0.3889, 0.6634], ["O", 0.4921, 0.5285, 0.5906], ["B", 0.8859, 0.2817, 0.9158], ["O", 0.3251, 0.7413, 0.6488], ["O", 0.6662, 0.8184, 0.8102], ["B", 0.4619, 0.1561, 0.7708], ["O", 0.3546, 0.6369, 0.9126], ["B", 0.9979, 0.2502, 0.9546], ["O", 0.9884, 0.0012, 0.6861], ["B", 0.9026, 0.5139, 0.9159], ["O", 0.2378, 0.1596, 0.728], ["Mg", 0.5317, 0.5868, 0.8093], ["O", 0.4232, 0.6809, 0.8208], ["O", 0.8218, 0.668, 0.5907], ["Mg", 0.3194, 0.4911, 0.9501], ["O", 0.3103, 0.6534, 0.9665], ["O", 0.866, 0.1798, 0.9678], ["O", 0.5036, 0.0336, 0.9663], ["Mg", 0.508, 0.1956, 0.615], ["O", 0.8397, 0.8695, 0.7721], ["O", 0.9075, 0.0377, 0.8022], ["O", 0.5117, 0.9234, 0.8016], ["O", 0.4488, 0.125, 0.9264], ["O", 0.7459, 0.1857, 0.917], ["O", 0.5986, 0.371, 0.8763], ["O", 0.8758, 0.6939, 0.6845], ["O", 0.4141, 0.2076, 0.6748], ["O", 0.6317, 0.9357, 0.7598], ["O", 0.3371, 0.1849, 0.5922], ["B", 0.1122, 0.4549, 0.7127], ["B", 0.7853, 0.9055, 0.7959], ["O", 0.0096, 0.0116, 0.9664], ["Mg", 0.3907, 0.5094, 0.6981], ["B", 0.8772, 0.6893, 0.6571], ["O", 0.6757, 0.3578, 0.9681], ["O", 0.6715, 0.855, 0.5909], ["B", 0.3894, 0.5418, 0.9004], ["O", 0.0308, 0.4878, 0.591], ["Mg", 0.7014, 0.8315, 0.7409], ["B", 0.5507, 0.3657, 0.8498], ["Mg", 0.6788, 0.5102, 0.6143], ["O", 0.5823, 0.497, 0.8392], ["B", 0.9628, 0.008, 0.7786], ["Mg", 0.6605, 0.0026, 0.9408], ["O", 0.4771, 0.2369, 0.8361], ["B", 0.5018, 0.3488, 0.6648], ["O", 0.1855, 0.1456, 0.9096], ["B", 0.3637, 0.169, 0.8182], ["O", 0.0627, 0.4879, 0.7321], ["O", 0.8118, 0.6227, 0.966], ["O", 0.5006, 0.0079, 0.5924], ["O", 0.845, 0.1115, 0.6763], ["B", 0.9697, 0.7535, 0.9041], ["B", 0.4397, 0.1055, 0.9528], ["Mg", 0.3371, 0.8689, 0.6168], ["B", 0.3602, 0.27, 0.7389], ["O", 0.17, 0.7215, 0.6845], ["O", 0.5912, 0.8798, 0.6424], ["B", 0.1289, 0.0403, 0.7416], ["O", 0.9854, 0.6951, 0.6409], ["O", 0.4618, 0.2506, 0.752], ["B", 0.4302, 0.6032, 0.6033], ["B", 0.3332, 0.0802, 0.6614], ["O", 0.0855, 0.0845, 0.7656], ["B", 0.3084, 0.802, 0.6757], ["O", 0.4763, 0.4833, 0.966], ["O", 0.1519, 0.342, 0.5914], ["O", 0.7491, 0.8958, 0.7019], ["O", 0.1681, 0.4212, 0.692], ["O", 0.9972, 0.2652, 0.9269], ["Mg", 0.6729, 0.6688, 0.6878], ["B", 0.5024, 0.7461, 0.9041], ["Mg", 0.0312, 0.2822, 0.6631], ["O", 0.1872, 0.9986, 0.6714], ["Mg", 0.168, 0.1752, 0.6104], ["O", 0.0692, 0.9061, 0.7336], ["O", 0.6618, 0.3479, 0.5914], ["B", 0.5204, 0.8074, 0.8113], ["O", 0.4889, 0.6988, 0.6769], ["O", 0.0093, 0.6596, 0.9171], ["O", 0.3613, 0.0365, 0.6377], ["O", 0.5439, 0.0956, 0.7668], ["O", 0.5238, 0.6324, 0.8895], ["O", 0.3879, 0.41, 0.7347], ["Mg", 0.1582, 0.0041, 0.9472], ["B", 0.2495, 0.2717, 0.8946], ["Mg", 0.1525, 0.6718, 0.9491], ["O", 0.5252, 0.4603, 0.681], ["O", 0.5532, 0.3631, 0.639], ["O", 0.1355, 0.321, 0.9671], ["O", 0.5829, 0.8789, 0.9087], ["O", 0.1004, 0.015, 0.8675], ["O", 0.5434, 0.5529, 0.7722], ["B", 0.779, 0.2876, 0.6512], ["O", 0.0147, 0.9923, 0.5932], ["B", 0.1895, 0.1402, 0.8528], ["O", 0.3516, 0.6577, 0.5906], ["Mg", 0.0765, 0.5815, 0.6539], ["Mg", 0.6733, 0.5874, 0.8743], ["B", 0.7526, 0.4877, 0.955], ["Mg", 0.0021, 0.8069, 0.6082], ["B", 0.8628, 0.0078, 0.6883], ["O", 0.1758, 0.826, 0.5916], ["O", 0.5775, 0.6386, 0.7259], ["O", 0.4638, 0.6283, 0.63], ["O", 0.2254, 0.131, 0.8274], ["B", 0.5631, 0.9822, 0.7757], ["O", 0.0692, 0.8996, 0.911], ["O", 0.1248, 0.166, 0.6498], ["B", 0.4629, 0.7338, 0.6505], ["O", 0.3477, 0.1446, 0.9674], ["O", 0.7657, 0.4675, 0.9266], ["O", 0.9977, 0.5017, 0.9667], ["B", 0.088, 0.4165, 0.6054], ["O", 0.9382, 0.4209, 0.9047], ["O", 0.7575, 0.6828, 0.6439], ["O", 0.3728, 0.1272, 0.7932], ["O", 0.172, 0.844, 0.9663], ["B", 0.5113, 0.5362, 0.7462], ["O", 0.6635, 0.8655, 0.9659]]}, "structure_after_r2scan": {"lattice_angstrom": [[9.228, 5.328, 0.0], [-9.228, 5.328, 0.0], [0.0, 0.0, 49.108]], "sites_fractional": [["Si", 0.0045, 0.4963, 0.5578], ["Si", 0.17, 0.8316, 0.5583], ["Si", 1.0, 0.9958, 0.5594], ["Si", 0.1621, 0.3322, 0.5565], ["Si", 0.3365, 0.6654, 0.5564], ["Si", 0.3345, 0.1698, 0.559], ["Si", 0.4983, 0.5019, 0.5562], ["Si", 0.6698, 0.8375, 0.5577], ["Si", 0.5002, 0.0015, 0.5585], ["Si", 0.6679, 0.3339, 0.5586], ["Si", 0.8302, 0.6642, 0.5578], ["Si", 0.8346, 0.1655, 0.5591], ["C", 0.1693, 0.6654, 0.5454], ["C", 0.3338, 0.0016, 0.5459], ["C", 0.1657, 0.166, 0.5462], ["C", 0.3306, 0.4973, 0.5442], ["C", 0.5007, 0.8347, 0.5452], ["C", 0.5009, 0.3355, 0.5454], ["C", 0.666, 0.6676, 0.5448], ["C", 0.837, 0.0004, 0.5454], ["C", 0.6671, 0.1666, 0.5458], ["C", 0.8369, 0.4997, 0.5462], ["C", 0.0008, 0.8306, 0.5459], ["C", 0.9981, 0.3308, 0.5442], ["Si", 0.167, 0.6665, 0.5068], ["Si", 0.3335, 0.0005, 0.5072], ["Si", 0.166, 0.1661, 0.5072], ["Si", 0.3325, 0.4992, 0.5061], ["Si", 0.5002, 0.8341, 0.5068], ["Si", 0.5, 0.3334, 0.5069], ["Si", 0.6669, 0.6671, 0.5066], ["Si", 0.8344, 0.0002, 0.5071], ["Si", 0.6667, 0.1665, 0.5073], ["Si", 0.8342, 0.4997, 0.5072], ["Si", 0.0, 0.8329, 0.5072], ["Si", 0.999, 0.3323, 0.5064], ["C", 0.1667, 0.5, 0.4941], ["C", 0.3333, 0.8333, 0.4941], ["C", 0.1667, 1.0, 0.4941], ["C", 0.3333, 0.3333, 0.4941], ["C", 0.5, 0.6667, 0.4941], ["C", 0.5, 0.1667, 0.4941], ["C", 0.6667, 0.5, 0.4941], ["C", 0.8333, 0.8333, 0.4941], ["C", 0.6667, 1.0, 0.4941], ["C", 0.8333, 0.3333, 0.4941], ["C", 0.0, 0.6667, 0.4941], ["C", 0.0, 0.1667, 0.4941], ["Si", 0.1667, 0.5, 0.4555], ["Si", 0.3333, 0.8333, 0.4555], ["Si", 0.1667, 1.0, 0.4555], ["Si", 0.3333, 0.3333, 0.4555], ["Si", 0.5, 0.6667, 0.4555], ["Si", 0.5, 0.1667, 0.4555], ["Si", 0.6667, 0.5, 0.4555], ["Si", 0.8333, 0.8333, 0.4555], ["Si", 0.6667, 1.0, 0.4555], ["Si", 0.8333, 0.3333, 0.4555], ["Si", 0.0, 0.6667, 0.4555], ["Si", 0.0, 0.1667, 0.4555], ["C", 0.1667, 0.6667, 0.4427], ["C", 0.3333, 0.0, 0.4427], ["C", 0.1667, 0.1667, 0.4427], ["C", 0.3333, 0.5, 0.4427], ["C", 0.5, 0.8333, 0.4427], ["C", 0.5, 0.3333, 0.4427], ["C", 0.6667, 0.6667, 0.4427], ["C", 0.8333, 0.0, 0.4427], ["C", 0.6667, 0.1667, 0.4427], ["C", 0.8333, 0.5, 0.4427], ["C", 0.0, 0.8333, 0.4427], ["C", 0.0, 0.3333, 0.4427], ["Si", 0.1667, 0.6667, 0.4042], ["Si", 0.3333, 0.0, 0.4042], ["Si", 0.1667, 0.1667, 0.4042], ["Si", 0.3333, 0.5, 0.4042], ["Si", 0.5, 0.8333, 0.4042], ["Si", 0.5, 0.3333, 0.4042], ["Si", 0.6667, 0.6667, 0.4042], ["Si", 0.8333, 0.0, 0.4042], ["Si", 0.6667, 0.1667, 0.4042], ["Si", 0.8333, 0.5, 0.4042], ["Si", 0.0, 0.8333, 0.4042], ["Si", 0.0, 0.3333, 0.4042], ["C", 1.0, 0.5, 0.3915], ["C", 0.1667, 0.8333, 0.3915], ["C", 0.0, 0.0, 0.3915], ["C", 0.1667, 0.3333, 0.3915], ["C", 0.3333, 0.6667, 0.3915], ["C", 0.3333, 0.1667, 0.3915], ["C", 0.5, 0.5, 0.3915], ["C", 0.6667, 0.8333, 0.3915], ["C", 0.5, 1.0, 0.3915], ["C", 0.6667, 0.3333, 0.3915], ["C", 0.8333, 0.6667, 0.3915], ["C", 0.8333, 0.1667, 0.3915], ["Si", 1.0, 0.5, 0.353], ["Si", 0.1667, 0.8333, 0.353], ["Si", 0.0, 0.0, 0.353], ["Si", 0.1667, 0.3333, 0.353], ["Si", 0.3333, 0.6667, 0.353], ["Si", 0.3333, 0.1667, 0.353], ["Si", 0.5, 0.5, 0.353], ["Si", 0.6667, 0.8333, 0.353], ["Si", 0.5, 1.0, 0.353], ["Si", 0.6667, 0.3333, 0.353], ["Si", 0.8333, 0.6667, 0.353], ["Si", 0.8333, 0.1667, 0.353], ["C", 0.1667, 0.6667, 0.3401], ["C", 0.3333, 0.0, 0.3401], ["C", 0.1667, 0.1667, 0.3401], ["C", 0.3333, 0.5, 0.3401], ["C", 0.5, 0.8333, 0.3401], ["C", 0.5, 0.3333, 0.3401], ["C", 0.6667, 0.6667, 0.3401], ["C", 0.8333, 0.0, 0.3401], ["C", 0.6667, 0.1667, 0.3401], ["C", 0.8333, 0.5, 0.3401], ["C", 0.0, 0.8333, 0.3401], ["C", 0.0, 0.3333, 0.3401], ["H", 0.1667, 0.6667, 0.3183], ["H", 0.3333, 0.0, 0.3183], ["H", 0.1667, 0.1667, 0.3183], ["H", 0.3333, 0.5, 0.3183], ["H", 0.5, 0.8333, 0.3183], ["H", 0.5, 0.3333, 0.3183], ["H", 0.6667, 0.6667, 0.3183], ["H", 0.8333, 0.0, 0.3183], ["H", 0.6667, 0.1667, 0.3183], ["H", 0.8333, 0.5, 0.3183], ["H", 0.0, 0.8333, 0.3183], ["H", 0.0, 0.3333, 0.3183], ["Si", 0.9978, 0.4989, 1.0], ["Si", 0.1652, 0.8349, 0.0002], ["Si", 0.9977, 0.9995, 0.9988], ["Si", 0.1622, 0.3304, 0.0019], ["Si", 0.3291, 0.667, 0.9997], ["Si", 0.337, 0.1652, 0.0011], ["Si", 0.4968, 0.4983, 0.9984], ["Si", 0.6658, 0.8375, 0.9979], ["Si", 0.4992, 0.0023, 0.0005], ["Si", 0.6685, 0.337, 0.0018], ["Si", 0.8282, 0.6601, 0.9996], ["Si", 0.8384, 0.1671, 0.0015], ["C", 0.1642, 0.6675, 0.0128], ["C", 0.3329, 0.9991, 0.0136], ["C", 0.1686, 0.1659, 0.0123], ["C", 0.3306, 0.4994, 0.0123], ["C", 0.4974, 0.834, 0.0119], ["C", 0.4999, 0.3335, 0.0129], ["C", 0.6644, 0.6671, 0.0111], ["C", 0.8334, 0.9995, 0.013], ["C", 0.6689, 0.1678, 0.0121], ["C", 0.8337, 0.4999, 0.014], ["C", 0.9958, 0.8308, 0.0116], ["C", 0.9996, 0.3344, 0.014], ["Si", 0.1661, 0.6669, 0.0511], ["Si", 0.3331, 0.9992, 0.0517], ["Si", 0.1671, 0.1664, 0.0512], ["Si", 0.333, 0.5, 0.051], ["Si", 0.4993, 0.8334, 0.0508], ["Si", 0.4998, 0.3337, 0.0513], ["Si", 0.6663, 0.667, 0.0503], ["Si", 0.8334, 0.9993, 0.0511], ["Si", 0.6673, 0.1666, 0.0513], ["Si", 0.8338, 0.5004, 0.0517], ["Si", 0.9984, 0.8324, 0.0507], ["Si", 1.0, 0.3339, 0.0519], ["C", 0.1667, 0.5, 0.064], ["C", 0.3333, 0.8333, 0.064], ["C", 0.1667, 1.0, 0.064], ["C", 0.3333, 0.3333, 0.064], ["C", 0.5, 0.6667, 0.064], ["C", 0.5, 0.1667, 0.064], ["C", 0.6667, 0.5, 0.064], ["C", 0.8333, 0.8333, 0.064], ["C", 0.6667, 1.0, 0.064], ["C", 0.8333, 0.3333, 0.064], ["C", 0.0, 0.6667, 0.064], ["C", 0.0, 0.1667, 0.064], ["Si", 0.1667, 0.5, 0.1025], ["Si", 0.3333, 0.8333, 0.1025], ["Si", 0.1667, 1.0, 0.1025], ["Si", 0.3333, 0.3333, 0.1025], ["Si", 0.5, 0.6667, 0.1025], ["Si", 0.5, 0.1667, 0.1025], ["Si", 0.6667, 0.5, 0.1025], ["Si", 0.8333, 0.8333, 0.1025], ["Si", 0.6667, 1.0, 0.1025], ["Si", 0.8333, 0.3333, 0.1025], ["Si", 0.0, 0.6667, 0.1025], ["Si", 0.0, 0.1667, 0.1025], ["C", 0.1667, 0.6667, 0.1154], ["C", 0.3333, 0.0, 0.1154], ["C", 0.1667, 0.1667, 0.1154], ["C", 0.3333, 0.5, 0.1154], ["C", 0.5, 0.8333, 0.1154], ["C", 0.5, 0.3333, 0.1154], ["C", 0.6667, 0.6667, 0.1154], ["C", 0.8333, 0.0, 0.1154], ["C", 0.6667, 0.1667, 0.1154], ["C", 0.8333, 0.5, 0.1154], ["C", 0.0, 0.8333, 0.1154], ["C", 0.0, 0.3333, 0.1154], ["Si", 0.1667, 0.6667, 0.1538], ["Si", 0.3333, 0.0, 0.1538], ["Si", 0.1667, 0.1667, 0.1538], ["Si", 0.3333, 0.5, 0.1538], ["Si", 0.5, 0.8333, 0.1538], ["Si", 0.5, 0.3333, 0.1538], ["Si", 0.6667, 0.6667, 0.1538], ["Si", 0.8333, 0.0, 0.1538], ["Si", 0.6667, 0.1667, 0.1538], ["Si", 0.8333, 0.5, 0.1538], ["Si", 0.0, 0.8333, 0.1538], ["Si", 0.0, 0.3333, 0.1538], ["C", 1.0, 0.5, 0.1665], ["C", 0.1667, 0.8333, 0.1665], ["C", 0.0, 0.0, 0.1665], ["C", 0.1667, 0.3333, 0.1665], ["C", 0.3333, 0.6667, 0.1665], ["C", 0.3333, 0.1667, 0.1665], ["C", 0.5, 0.5, 0.1665], ["C", 0.6667, 0.8333, 0.1665], ["C", 0.5, 1.0, 0.1665], ["C", 0.6667, 0.3333, 0.1665], ["C", 0.8333, 0.6667, 0.1665], ["C", 0.8333, 0.1667, 0.1665], ["Si", 1.0, 0.5, 0.2051], ["Si", 0.1667, 0.8333, 0.2051], ["Si", 0.0, 0.0, 0.2051], ["Si", 0.1667, 0.3333, 0.2051], ["Si", 0.3333, 0.6667, 0.2051], ["Si", 0.3333, 0.1667, 0.2051], ["Si", 0.5, 0.5, 0.2051], ["Si", 0.6667, 0.8333, 0.2051], ["Si", 0.5, 1.0, 0.2051], ["Si", 0.6667, 0.3333, 0.2051], ["Si", 0.8333, 0.6667, 0.2051], ["Si", 0.8333, 0.1667, 0.2051], ["C", 0.1667, 0.6667, 0.2179], ["C", 0.3333, 0.0, 0.2179], ["C", 0.1667, 0.1667, 0.2179], ["C", 0.3333, 0.5, 0.2179], ["C", 0.5, 0.8333, 0.2179], ["C", 0.5, 0.3333, 0.2179], ["C", 0.6667, 0.6667, 0.2179], ["C", 0.8333, 0.0, 0.2179], ["C", 0.6667, 0.1667, 0.2179], ["C", 0.8333, 0.5, 0.2179], ["C", 0.0, 0.8333, 0.2179], ["C", 0.0, 0.3333, 0.2179], ["H", 0.1667, 0.6667, 0.2397], ["H", 0.3333, 0.0, 0.2397], ["H", 0.1667, 0.1667, 0.2397], ["H", 0.3333, 0.5, 0.2397], ["H", 0.5, 0.8333, 0.2397], ["H", 0.5, 0.3333, 0.2397], ["H", 0.6667, 0.6667, 0.2397], ["H", 0.8333, 0.0, 0.2397], ["H", 0.6667, 0.1667, 0.2397], ["H", 0.8333, 0.5, 0.2397], ["H", 0.0, 0.8333, 0.2397], ["H", 0.0, 0.3333, 0.2397], ["Mg", 0.6051, 0.9333, 0.6804], ["O", 0.3403, 0.3856, 0.9061], ["B", 0.1249, 0.0035, 0.8942], ["O", 0.6705, 0.1667, 0.6388], ["Mg", 0.0748, 0.8052, 0.7001], ["B", 0.0953, 0.0524, 0.6697], ["O", 0.0929, 0.4138, 0.6324], ["O", 0.8396, 0.1656, 0.5917], ["O", 0.4129, 0.9025, 0.6866], ["Mg", 0.6262, 0.2597, 0.9067], ["Mg", 0.6746, 0.7633, 0.6231], ["O", 0.8775, 0.7008, 0.8868], ["O", 0.2807, 0.2487, 0.8653], ["Mg", 0.6743, 0.0222, 0.6118], ["O", 0.8779, 0.3767, 0.663], ["O", 0.4891, 0.523, 0.5902], ["B", 0.8909, 0.272, 0.9155], ["O", 0.323, 0.7307, 0.6484], ["O", 0.6689, 0.8049, 0.8087], ["B", 0.4861, 0.1419, 0.7686], ["O", 0.3805, 0.6194, 0.9144], ["B", 0.0008, 0.2446, 0.9548], ["O", 0.992, 0.0075, 0.6897], ["B", 0.9111, 0.5055, 0.9163], ["O", 0.2457, 0.1343, 0.732], ["Mg", 0.543, 0.5793, 0.8092], ["O", 0.4332, 0.6698, 0.8239], ["O", 0.8189, 0.6643, 0.5911], ["Mg", 0.3233, 0.4959, 0.9506], ["O", 0.3098, 0.6548, 0.9665], ["O", 0.868, 0.1783, 0.9677], ["O", 0.5047, 0.0321, 0.9662], ["Mg", 0.5028, 0.1844, 0.6143], ["O", 0.8421, 0.847, 0.7701], ["O", 0.9029, 0.0237, 0.7987], ["O", 0.5131, 0.9076, 0.8028], ["O", 0.455, 0.1255, 0.926], ["O", 0.7505, 0.1762, 0.9163], ["O", 0.6174, 0.3656, 0.8753], ["O", 0.8761, 0.6926, 0.6847], ["O", 0.3957, 0.1977, 0.6735], ["O", 0.6834, 0.941, 0.7687], ["O", 0.3351, 0.1807, 0.5921], ["B", 0.1012, 0.4101, 0.714], ["B", 0.7667, 0.9035, 0.789], ["O", 0.0104, 0.0143, 0.9663], ["Mg", 0.3873, 0.4939, 0.698], ["B", 0.8737, 0.6826, 0.6574], ["O", 0.677, 0.3561, 0.9681], ["O", 0.6696, 0.8504, 0.5905], ["B", 0.4164, 0.5282, 0.9008], ["O", 0.0293, 0.4834, 0.5911], ["Mg", 0.709, 0.816, 0.7403], ["B", 0.5726, 0.3582, 0.8485], ["Mg", 0.6853, 0.5003, 0.6148], ["O", 0.5987, 0.4873, 0.8375], ["B", 0.9644, 0.9766, 0.7796], ["Mg", 0.6644, 0.9969, 0.9408], ["O", 0.5105, 0.2305, 0.8343], ["B", 0.4974, 0.3374, 0.6644], ["O", 0.1936, 0.134, 0.9082], ["B", 0.3955, 0.1543, 0.8172], ["O", 0.0433, 0.4231, 0.7343], ["O", 0.8143, 0.6208, 0.9658], ["O", 0.4984, 0.0025, 0.5923], ["O", 0.837, 0.0985, 0.6756], ["B", 0.9824, 0.7436, 0.904], ["B", 0.4426, 0.1053, 0.9526], ["Mg", 0.3344, 0.8583, 0.6162], ["B", 0.3736, 0.2482, 0.739], ["O", 0.1658, 0.7008, 0.6843], ["O", 0.5883, 0.8661, 0.6419], ["B", 0.1416, 0.0087, 0.7453], ["O", 0.9776, 0.6829, 0.6406], ["O", 0.4855, 0.2322, 0.7491], ["B", 0.4251, 0.5945, 0.6029], ["B", 0.32, 0.0675, 0.6605], ["O", 0.0999, 0.0421, 0.7703], ["B", 0.3046, 0.7847, 0.6756], ["O", 0.4784, 0.4842, 0.9659], ["O", 0.15, 0.3367, 0.5912], ["O", 0.7447, 0.8887, 0.7025], ["O", 0.1646, 0.3966, 0.6921], ["O", 0.0011, 0.255, 0.9269], ["Mg", 0.6671, 0.6583, 0.6865], ["B", 0.5246, 0.7333, 0.9051], ["Mg", 0.0241, 0.2685, 0.6623], ["O", 0.1753, 0.9825, 0.6712], ["Mg", 0.1644, 0.1681, 0.6103], ["O", 0.0855, 0.8788, 0.735], ["O", 0.6603, 0.3397, 0.5914], ["B", 0.5299, 0.7931, 0.8131], ["O", 0.4848, 0.6839, 0.6765], ["O", 0.0202, 0.6508, 0.9177], ["O", 0.3531, 0.024, 0.6375], ["O", 0.5622, 0.0718, 0.7648], ["O", 0.5494, 0.6244, 0.8899], ["O", 0.3976, 0.3866, 0.7339], ["Mg", 0.1572, 0.002, 0.9476], ["B", 0.2722, 0.2566, 0.8927], ["Mg", 0.1497, 0.6712, 0.9509], ["O", 0.5242, 0.4492, 0.6806], ["O", 0.5575, 0.3511, 0.6394], ["O", 0.1383, 0.3219, 0.9671], ["O", 0.598, 0.8677, 0.9088], ["O", 0.1216, 0.9938, 0.867], ["O", 0.5376, 0.5365, 0.7719], ["B", 0.7703, 0.2736, 0.6512], ["O", 0.0132, 0.9877, 0.593], ["B", 0.2183, 0.1145, 0.8522], ["O", 0.3496, 0.6536, 0.5906], ["Mg", 0.0688, 0.5682, 0.6532], ["Mg", 0.6944, 0.5822, 0.8718], ["B", 0.7596, 0.4854, 0.9552], ["Mg", 0.0015, 0.8035, 0.6082], ["B", 0.8601, 0.0027, 0.6895], ["O", 0.1729, 0.8205, 0.5915], ["O", 0.5698, 0.6255, 0.7259], ["O", 0.4575, 0.615, 0.6297], ["O", 0.2561, 0.0984, 0.8273], ["B", 0.5835, 0.975, 0.7794], ["O", 0.0756, 0.8893, 0.9116], ["O", 0.1109, 0.1469, 0.6496], ["B", 0.4594, 0.7204, 0.6502], ["O", 0.3493, 0.144, 0.9669], ["O", 0.7752, 0.4625, 0.9269], ["O", 0.9948, 0.4982, 0.9669], ["B", 0.0835, 0.4082, 0.6051], ["O", 0.9433, 0.4115, 0.9044], ["O", 0.7514, 0.6733, 0.6446], ["O", 0.4063, 0.122, 0.7915], ["O", 0.171, 0.8444, 0.9667], ["B", 0.5097, 0.5182, 0.7459], ["O", 0.6644, 0.8605, 0.966]]}, "definitions": "The barrier for holes is the channel's valence edge less the insulator's, and that for electrons is the insulator's conduction edge less the channel's. By our own rule, the glass's valence edge passes over one filled level for every 20 anions, which in oxides usually puts it 0.2 to 0.7 eV under the highest, and with nitrogen can put it further. Its conduction edge passes over up to as many empty levels that are spread over fewer than ten atoms.", "run_times": ["r²SCAN and HSE06 on the channel's crystal (8 atoms): 8 s on 16 vCPUs (Intel Xeon).", "melt, quench and vibrations of the glass with PET-MAD, 6 runs (131 atoms): 1,390 to 1,945 s each on 4 vCPUs (Intel Xeon).", "r²SCAN relaxation of the glass in the DFT code, 6 runs (131 atoms): 235 to 825 s each on 16 vCPUs (AMD EPYC).", "levels of the glass in the DFT code, once with HSE06 and twice with dielectric-dependent PBE0, 6 runs (131 atoms): 247 to 643 s each on 16 vCPUs (AMD EPYC, Intel Xeon).", "melt and quench of the insulator on the channel with PET-MAD, 10 runs (302 atoms): 1,370 to 2,985 s each on 16 vCPUs (AMD EPYC, Intel Xeon).", "r²SCAN relaxation of the stack in the DFT code, 10 runs (398 atoms): 210 to 527 s each on 16 vCPUs (AMD EPYC, Intel Xeon)."]}